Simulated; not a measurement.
{"formula": "Tl2U3Te6", "space_group": "C2/m", "property": "altermagnetism and spin splitting", "method": {"name": "r²SCAN+rVV10", "program": "dft", "known_error": "Its classing of a given order agreed with a second analysis for all 137 antiferromagnets in our tests, so it is as sure as the calculated order and structure."}, "notes": ["These values belong to the calculated collinear order, which may well not be the real one, and another order would have others.", "The values leave out spin–orbit coupling.", "The remaining notes are on the crystal's structure and ground state.", "A partly filled 5f shell has several states in r²SCAN, and a calculation can end in one that is up to 0.1 eV per atom above the lowest, with another gap and another ranking of the magnetic orders. In our tests, r²SCAN's volumes for metals with moments on uranium ran from 4% too small to 7% too large.", "The moments on uranium are the spins alone, without the orbital moment, which opposes the spin and is usually as large or larger. The real moments on uranium, and their order, may be quite different, and in many such metals they vanish.", "DFT can miss strong correlation in the 5f bands of uranium, so the real states at the Fermi level may be quite different.", "r²SCAN+rVV10 can give a metal moments that are too large, or that the real one lacks, and can choose the wrong order."], "caution": "The crystal's structure or ground state is in some doubt; see the notes after the results.", "values": {"is_altermagnet": false, "largest_spin_moment_within_a_sphere_μB": 2.54}, "structure": {"cell": {"a": 7.619, "b": 13.236, "c": 8.565, "beta": 107.23}, "sites": [["Tl", "4g", 0, 0.166, 0], ["U", "2c", 0, 0, 0.5], ["U", "4h", 0, 0.3323, 0.5], ["Te", "4i", 0.2609, 0, 0.2791], ["Te", "8j", 0.2429, 0.1655, 0.7223]], "relaxed_in": "r²SCAN+rVV10", "starting_structure": "a calculated one from the Alexandria database"}, "ground_state": {"method": "r²SCAN+rVV10", "program": "dft", "energy_above_hull_meV_per_atom": 25, "magnetic_order": "antiferromagnetic", "kind_of_order_is_decided_in_this_method": false}, "notes_on_the_results": {"notes": ["In the calculated order, spins are parallel out to 7.64 Å, and opposed in all of the U2–U2 pairs at 8.56 Å and in all of the U1–U1 pairs at 8.56 Å. An element's sites are numbered as they come in the structure. The real crystal's pattern can be another.", "It isn't an altermagnet, since a translation takes one spin's atoms to the other's, which makes the two spins' bands the same at every k-point. None of the orders that were searched is one.", "The remaining notes are on the crystal's structure and ground state.", "The magnetic order is undecided, since the lowest states are too close to rank with confidence."]}}